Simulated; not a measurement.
{"formula": "RbPt2O3", "space_group": "R-3m", "property": "refractive index and optical absorption", "method": {"name": "r²SCAN by independent particles, moved to HSE06's gap, without excitons, local fields, phonons or spin–orbit coupling", "program": "dft", "known_error": "In our tests on 54 crystals with direct gaps over 1.2 eV, it missed the refractive index measured below the gap by 3% on average, while Abbe numbers were about a quarter too high, and absorption near the edge was often only half the measured."}, "notes": ["If p, d or f levels of Pt form a band edge, spin–orbit coupling mixes them, which can brighten a weak or forbidden transition, though not one that parity forbids, and can shrink the spread between polarisations.", "The onsets share the error of HSE06's gap. We have no test on such crystals, and in our tests on nine compounds of Pd, Pt or Ir without moments, none an oxide, fluoride or chloride, HSE06 missed the measured gap by 0.3 eV on average, either way.", "Coordinates of k are in the reciprocal axes of the conventional cell.", "The remaining notes are on the crystal's structure and ground state.", "In our tests on compounds of Rh, Ir, Pd, Pt or Au with oxygen or a halogen, the gap in r²SCAN was typically 30 to 50% narrower than HSE06's, which may itself be too wide.", "With spin–orbit coupling a gap in r²SCAN is usually too narrow, so it needn't be nearer the real one than the gap without."], "caution": "Some of these results are doubtful; see the notes after them.", "values": {"refractive_index_at_long_wavelengths": 2.27, "electronic_permittivity": 5.13, "refractive_index_at_589_nm": 2.41, "refractive_index_at_589_nm_by_polarisation": {"across c": 2.59, "along c": 2.02}, "birefringence_at_long_wavelengths": 0.435, "birefringence_at_589_nm": 0.568, "abbe_number": null, "onset_of_direct_absorption_at_1_per_μm_eV": 2.51, "onset_above_band_gap_eV": 0.35, "onset_of_direct_absorption_at_10_per_μm_eV": 3.11, "direct_absorption_at_589_nm_per_μm": 0, "efficiency_of_an_ideal_solar_cell_0.5_μm_thick_by_direct_absorption_percent": 9.6}, "structure": {"cell": {"a": 6.267, "c": 18.471}, "sites": [["Rb", "6c", 0, 0, 0.1776], ["Pt", "3a", 0, 0, 0], ["Pt", "9e", 0.5, 0, 0], ["O", "18h", 0.1661, 0.8339, 0.615]], "relaxed_in": "r²SCAN", "starting_structure": "a calculated one from the Alexandria database"}, "ground_state": {"method": "r²SCAN", "program": "dft", "energy_above_hull_meV_per_atom": 30, "magnetic_order": "none"}, "notes_on_the_results": {"notes": ["Every transition is moved up by 1.06 eV, which makes the least direct gap 2.50 eV, as in HSE06. The band gap in HSE06 is 2.16 eV, and without phonons nothing is absorbed between the two.", "The transition across r²SCAN's least direct gap, at a point near k = (0, 0.33, 0.92), is weak: its Kane energy 2|p|²/m is 0.01 eV, as a mean over polarisations (0.02 across c and 0.00 along c). No transition at that point up to 3.0 eV higher has a mean Kane energy of 1 eV.", "Some polarisation reaches 1 per μm at 2.51 eV, and at 2.95 eV all of them do, a spread of 0.44 eV. By axis, it is first reached at 2.51 eV across c and 2.95 eV along c. In between, the strongest absorption falls back to 0.95 per μm, at 2.90 eV.", "Up to 10 eV, the mean ε₂, smoothed by 0.1 eV, has peaks of 5.8 at 4.5 eV, 6.6 at 6.1 eV, 5.7 at 7.5 eV and 5.4 at 8.9 eV.", "The mean index rises by 0.2252 from 656 to 486 nm, for an Abbe number of 6.3, which doesn't count, since the crystal absorbs at or near those wavelengths.", "Sunlight (AM1.5G) offers 11.3 mA/cm² above the band gap of 2.16 eV, of which a film 500 nm thick on a mirror, with no reflection at its front, absorbs 5.7 by direct transitions. With only the radiative loss of a perfect absorber with that gap, a film's efficiency would be 9.6%. With so indirect a gap a real film also absorbs with a phonon's help, as silicon does, and could be far more efficient.", "Spin–orbit coupling, which is left out, narrows the least direct gap by 0.06 eV, and may move the onsets by as much. A solar cell's efficiency could be far from this one."]}, "run_times": {"this_property": ["HSE06 single point with band energies (12 atoms, 108 k-points, bands at 3 k-points): 52 s on 16 vCPUs (Intel Xeon).", "r²SCAN single point with independent-particle optics (12 atoms, 108 k-points, 126 bands, k·p interpolation between the k-points): 70 s on 4 vCPUs (Intel Xeon).", "r²SCAN single point with independent-particle optics (12 atoms, 108 k-points, 1 k-point for the optics, 37 empty bands): 17 s on 4 vCPUs (Intel Xeon).", "Together these used 20 vCPU-minutes."]}}